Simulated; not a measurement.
{"formula": "Zn4SeS3", "space_group": "P-43m", "property": "point defect", "of": {"defect": "F on S's site"}, "method": {"name": "HSE06 supercell at one k-point, with the atoms relaxed from where r²SCAN left them after a search in PBEsol, and corrected for its size, with r²SCAN's changes of energy in a larger supercell of 96 atoms", "program": "VASP 6.6.1, with our DFT code for the band gap and the permittivities, and pydefect 0.10.1 for the correction", "known_error": "Twenty donors' levels were 0.13 eV from measured ones on average, but the eight deeper than 0.1 eV were 0.3 off and the worst 1.2; those tests had no larger supercell and no relaxation in the hybrid."}, "notes": ["Charges from +1 to −1 were calculated, in a supercell of 48 atoms whose images lie 9.5 Å apart. There, at one mean-value k-point, away from Γ, VASP relaxed eight defect structures with PBEsol, and then, with r²SCAN, the best at each charge that the defect held. A relaxation stops, often at its first step in the second functional, once it is predicted to gain under 4 meV more in the first or 8 meV in the second, and that gain is counted. One that runs out of steps may have up to 50 meV left. The size correction (after Kumagai and Oba) uses a static permittivity of 8.8.", "Only the nearest neighbours are listed, so longer bonds may be left out.", "The remaining notes are on the crystal's structure and ground state.", "The gap in r²SCAN is typically 20 to 30% too narrow, by our tests."], "caution": "Some of these results are doubtful; see the notes after them.", "values": {"host_band_gap_eV": 3.06, "stable_charges": [1, -1], "transition_levels": [{"charges": "+1/-1", "above_valence_band_eV": 2.34, "below_conduction_band_eV": 0.72}]}, "structure": {"cell": {"a": 5.459}, "sites": [["Zn", "4e", 0.2563, 0.2563, 0.2563], ["Se", "1a", 0, 0, 0], ["S", "3c", 0, 0.5, 0.5]], "relaxed_in": "r²SCAN", "starting_structure": "an ordered model of a disordered alloy, made by putting other elements into a structure from the Materials Project or the Crystallography Open Database and relaxing it with the learned potential PET-OMat"}, "ground_state": {"method": "r²SCAN", "program": "our DFT code", "energy_above_hull_meV_per_atom": 8, "magnetic_order": "none"}, "notes_on_the_results": {"notes": ["VASP then relaxed the perfect cell and four of the defect's structures in HSE06, on the same lattice. The perfect cell's atoms moved by up to 0.01 Å, which gained 0.00 eV, and the defect's structures were given the same moves beforehand. The valence-band top is the perfect cell's highest level, moved by r²SCAN's step from its k-point to the true top. The gap of 3.06 eV is HSE06's by our DFT code on r²SCAN's structure, plus the 0.03 eV by which relaxing widened it at the cell's k-point.", "With r²SCAN, VASP also relaxed the states that are stable or nearly so in a larger supercell, of 96 atoms whose images lie 13.4 Å apart, and corrected them likewise. That changed their energies by 0.00 eV at +1, −0.02 eV at 0 and −0.02 eV at −1. HSE06 wasn't run in that cell, and its energies at those charges are given the same changes.", "As the Fermi level rises through the gap, the defect's charge goes from +1 to −1. (+1/−1) lies 2.34 eV above the valence-band top and 0.72 eV below the conduction-band bottom. It takes more than one electron at once (negative U), and there the charge 0 lies 0.32 eV higher.", "Counting from the valence-band top, the study from r²SCAN's energies, in HSE06's gap of 3.03 eV on r²SCAN's structure, has (+1/−1) at 2.22 eV.", "At a charge of +1, it has 2 Zn at 2.01 Å, where S had 4 Zn at 2.35 Å, and lies 0.6 Å off the site. At a charge of −1, it has 2 Zn at 1.97 Å, where S had 4 Zn at 2.35 Å, and lies 1.2 Å off the site.", "The defect's own relaxation in HSE06 gained 0.02 eV at +1, 0.01 eV at 0 and 0.01 eV at −1.", "The following capture's numbers are only for information, and aren't settled, since one of its two states isn't counted as stable. At a charge of −1 the defect can capture a hole from the valence-band top, which frees 2.02 eV. The atoms then move, by 4.6 amu^½ Å in mass-weighted distance, and give 0.81 eV to phonons, so the emission peaks at 1.21 eV. Of that relaxation, 0.11 eV is the correction for the cell's size, mostly for the ions' polarisation beyond it. The motion and its forces are only those within the cell. By the forces that set off that motion, the phonons' mean energy is 27 meV, and so the Huang–Rhys factor is 31. That makes the band 0.35 eV wide at half its height in the cold, and 0.50 eV at 300 K. The two states' parabolas cross 0.45 eV up, which is the classical barrier to capture without light. Any error in HSE06's gap passes into these energies. This capture is at the level (0/−1), 2.02 eV above the valence-band top and 1.04 eV below the conduction-band bottom. That isn't among the levels above, since the state at a charge of 0 misses being stable by 0.32 eV where it comes nearest. In that state, with one unpaired electron and 52% of the atoms' spin on two Zn, it has 2 Zn at 2.01 Å, where S had 4 Zn at 2.35 Å, and lies 0.8 Å off the site.", "HSE06 often makes so wide a gap too narrow, by a few tenths of an eV or, in the widest, by over 2 eV, so levels may lie further from one edge or both than is given, and one just inside the true gap may be missed."]}, "run_times": {"this_property": ["Our DFT code, r²SCAN single point (8 atoms, 54 k-points): 4 s on 4 vCPUs (AMD EPYC).", "Our DFT code, HSE06 single point with band energies (8 atoms, 54 k-points, bands at 1 k-point): 17 s on 16 vCPUs (AMD EPYC).", "Our DFT code, r²SCAN single point with band energies (8 atoms, 108 k-points, bands at 4 k-points): 7 s on 4 vCPUs (AMD EPYC).", "Our DFT code, r²SCAN DFPT Γ-point phonons, permittivity and Born charges with their ground state (8 atoms, 5×5×5 k-mesh, 5×5×5 k-mesh for the density and further k-points of its own for the field's response): 19 s on 16 vCPUs (AMD EPYC).", "pydefect, finite-size charge corrections, 18 runs: 2 to 4 s each on 4 vCPUs, summing to 47 s.", "Its runs, timed or not, include those on the perfect crystal, and the semilocal search for the defect's structures."]}}